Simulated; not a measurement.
{"formula": "Mg6GaBi", "space_group": "Amm2", "property": "relaxed structure and formation energy", "method": {"name": "r²SCAN", "program": "our DFT code", "known_error": "On alloys and other crystals with few anions or none in our tests, it missed measured formation enthalpies by 0.05 eV per atom and volumes by 1.5% on average. Its competing phases and elements may have used any of our builds. Put on one zero, their energies agreed within 0.13 meV per atom in nine of ten, but about one magnetic run in fifty ended in another state."}, "notes": ["A learned potential took the relaxation's first steps, and DFT finished it. No distortion of lower symmetry was looked for, except any that an order of spins or orbitals brings, so the crystal may be unstable against one.", "The values with spin–orbit coupling rest on a further run, with no atom moved. All the others leave it out. In our tests on six compounds, our DFT code and VASP differed by 0.01 eV per atom on average in the coupling's effect on the formation energy.", "The hull is built from a list of measured and predicted phases of these elements, in the same method. Most of those were relaxed by a learned potential and then loosely by DFT, which in a few left the potential's cell as it was.", "Without spin–orbit coupling, which lowers free atoms of Tl, Pb, Bi and Po, the cohesive energy is too high.", "The states at the Fermi level are averaged over about 0.1 eV.", "A label such as Mg1 counts that element's sites, in the structure's order.", "The formation energy is relative to hcp Mg, α-Ga and rhombohedral Bi.", "Our list of phases has no other structure of this formula, so none was compared.", "The relaxed crystal is itself among the listed phases, one from the Materials Project."], "structure": {"cell": {"a": 5.134, "b": 6.507, "c": 10.833}, "sites": [["Mg", "2a", 0, 0, 0], ["Mg", "2a", 0, 0, 0.4962], ["Mg", "4d", 0, 0.2354, 0.2478], ["Mg", "4e", 0.5, 0.2499, 0.5782], ["Ga", "2b", 0.5, 0, 0.332], ["Bi", "2b", 0.5, 0, 0.8279]], "relaxed_in": "r²SCAN", "before_relaxation": {"source": "a calculated one from the Alexandria database", "space_group": "Amm2", "cell": {"a": 5.043, "b": 6.525, "c": 11.281}, "sites": [["Mg", "2a", 0, 0, 0], ["Mg", "2a", 0, 0, 0.4903], ["Mg", "4d", 0, 0.2323, 0.2404], ["Mg", "4e", 0.5, 0.2474, 0.5746], ["Ga", "2b", 0.5, 0, 0.3319], ["Bi", "2b", 0.5, 0, 0.8242]]}}, "values": {"formation_energy_eV_per_atom": -0.033, "energy_above_hull_meV_per_atom": 130, "cohesive_energy_eV_per_atom": 1.96, "band_gap_eV": 0.0, "states_at_fermi_level_per_eV_per_atom": 0.3, "unenhanced_sommerfeld_coefficient_mJ_per_K2_per_mol_of_atoms": 0.71, "density_g_per_cm3": 3.9, "volume_Å3_per_atom": 22.62, "magnetic_order": "none", "formation_energy_with_spin_orbit_eV_per_atom": -0.021, "band_gap_with_spin_orbit_eV": 0.0, "states_at_fermi_level_with_spin_orbit_per_eV_per_atom": 0.31, "dimensions_of_bonding": 3, "is_polar": true, "nearest_neighbours_Å": {"Mg–Mg": 3.06, "Mg–Ga": 3.12, "Mg–Bi": 3.16}, "neighbours": {"Mg1": "10 Mg at 3.09 to 3.25 Å and 2 Bi at 3.17 Å [anticuboctahedron]", "Mg2": "10 Mg at 3.10 to 3.25 Å and 2 Ga at 3.12 Å [anticuboctahedron]", "Mg3": "8 Mg at 3.06 to 3.44 Å, 2 Ga at 3.13 Å and 2 Bi at 3.21 Å [anticuboctahedron]", "Mg4": "2 Ga at 3.12 and 3.19 Å, 8 Mg (4 at 3.16, 2 at 3.17 and 2 at 3.25 Å) and 2 Bi at 3.16 Å [anticuboctahedron]", "Ga": "10 Mg (4 at 3.12, 4 at 3.13 and 2 at 3.19 Å) and 2 Bi at 3.25 Å [anticuboctahedron]", "Bi": "10 Mg (4 at 3.16, 2 at 3.17 and 4 at 3.21 Å) and 2 Ga at 3.25 Å [anticuboctahedron]"}, "lowest_mixture_of_other_formulas": [{"formula": "Mg5Ga2", "space_group": "Ibam", "share_of_atoms": 0.438, "formation_energy_eV_per_atom": -0.142, "structure_is_from": "the Materials Project"}, {"formula": "Mg3Bi2", "space_group": "Ia-3", "share_of_atoms": 0.312, "formation_energy_eV_per_atom": -0.324, "structure_is_from": "the Materials Project"}, {"formula": "Mg", "share_of_atoms": 0.25}], "energy_above_that_mixture_meV_per_atom": 130}, "notes_on_the_results": {"notes": ["No moments survive from a start with parallel spins."]}, "run_times": {"relaxation_and_ground_state": ["The learned potential PET-MAD, first guess at the structure, which DFT may not use (8 atoms): 14 s on 4 vCPUs (AMD EPYC).", "Our DFT code, r²SCAN single point, 3 runs (8 atoms): from 12 s (192 k-points, light settings) to 26 s (192 k-points, spin-polarised, light settings) on 4 vCPUs (AMD EPYC), summing to 60 s.", "Our DFT code, r²SCAN relaxation, 2 runs (8 atoms): 12 s (216 k-points, 8 steps) and 15 s (504 k-points, 5 steps) on 16 vCPUs (AMD EPYC).", "Our DFT code, r²SCAN single point with band energies (8 atoms, 240 k-points, bands at 211 k-points): 16 s on 16 vCPUs (AMD EPYC).", "Our DFT code, r²SCAN single point with density of states (8 atoms, 126 k-points, 1,008-point k-mesh for the density of states): 13 s on 16 vCPUs (AMD EPYC).", "Our DFT code, r²SCAN+SOC single point with density of states (8 atoms, 126 k-points, 1,008-point k-mesh for the density of states): 30 s on 16 vCPUs (AMD EPYC).", "Together these used 28 vCPU-minutes."]}}